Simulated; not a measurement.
{"material": "amorphous Hf₇₂W₂₈ oxide", "nominal_atomic_percent": {"Hf": 21.95, "O": 69.51, "W": 8.54}, "how_its_cells_were_made": "The learned potential PET-MAD-S 1.6 cooled 6 melts of about 100 atoms (starting temperature 4300 to 4500 K) at 96 to 99 K/ps, with its pressure corrected to DFT's, to 45% of their starting temperature, and then to 300 K in a few ps. VASP, in r²SCAN+rVV10 without spin, then relaxed each glass's atoms and volume at 0 K. Springs kept the hot anions from pairing. So fast a quench leaves more disorder than a real glass has, and the composition may really crystallise or unmix.", "cell": "Number 2 of 6. One cell's values scatter about the glass's.", "atoms_in_the_cell": {"Hf": 22, "O": 68, "W": 8}, "structure": {"method": "A learned potential's quench, last relaxed in r²SCAN+rVV10 by our DFT code.", "cubic_cell_side_angstrom": 11.117, "positions_angstrom": {"Hf": [[5.24, 9.47, 6.22], [3.25, 7.31, 7.48], [4.6, 9.1, 10.01], [7.91, 10.29, 8.1], [10.22, 9.68, 10.34], [9.34, 9.68, 2.42], [5.14, 1.47, 9.55], [6.59, 3.48, 0.62], [9.2, 6.05, 5.56], [8.16, 7.07, 0.91], [1.01, 8.46, 5.49], [10.27, 1.74, 0.95], [4.92, 3.95, 8.12], [1.89, 9.18, 1.95], [3.18, 4.99, 1.64], [1.28, 2.95, 3.18], [0.07, 6.53, 2.54], [9.59, 4.62, 10.76], [10.43, 6.96, 8.41], [1.86, 7.2, 10.4], [7.25, 10.84, 0.3], [1.64, 3.67, 9.83]], "O": [[4.49, 9.0, 8.0], [6.14, 3.41, 9.74], [5.32, 2.08, 7.71], [2.84, 8.8, 6.15], [0.43, 1.4, 2.38], [2.39, 5.26, 10.85], [11.01, 5.17, 9.41], [4.4, 5.65, 3.55], [0.83, 8.18, 3.54], [7.23, 9.97, 2.38], [8.88, 0.37, 1.45], [11.03, 9.41, 1.31], [10.82, 5.22, 6.76], [8.57, 4.04, 5.27], [7.14, 3.14, 2.79], [4.87, 7.1, 6.08], [2.2, 11.07, 1.08], [2.68, 9.02, 10.98], [1.76, 7.15, 1.36], [5.7, 8.83, 4.3], [8.58, 6.18, 7.55], [7.64, 5.18, 0.52], [10.38, 5.76, 4.12], [8.7, 6.53, 9.9], [0.04, 1.76, 5.14], [8.68, 2.89, 0.18], [9.97, 3.26, 2.84], [9.89, 10.18, 4.26], [6.38, 7.42, 1.95], [1.86, 6.53, 5.88], [0.1, 3.35, 0.05], [6.22, 10.66, 9.43], [5.42, 4.38, 5.93], [2.62, 3.16, 1.7], [1.38, 7.19, 8.3], [4.8, 11.06, 2.9], [9.13, 7.69, 2.6], [8.65, 11.03, 9.87], [6.99, 8.35, 7.5], [5.99, 5.79, 8.32], [9.27, 0.35, 7.06], [5.5, 9.7, 0.64], [6.16, 1.42, 0.28], [1.37, 3.51, 7.85], [3.25, 5.16, 7.46], [8.62, 1.28, 4.51], [0.99, 9.99, 9.3], [3.72, 7.26, 9.53], [11.05, 0.37, 10.88], [7.23, 6.27, 4.71], [10.4, 7.66, 6.3], [6.67, 10.67, 6.6], [3.66, 3.13, 9.47], [1.63, 3.86, 5.11], [3.85, 8.58, 2.35], [1.74, 1.65, 9.83], [11.01, 7.77, 10.25], [8.57, 9.01, 0.36], [9.32, 8.83, 8.6], [10.02, 5.93, 1.02], [6.46, 7.82, 10.12], [1.33, 4.98, 2.72], [2.16, 10.32, 3.74], [3.71, 11.09, 9.8], [2.96, 2.0, 4.0], [4.15, 11.11, 5.66], [0.49, 10.35, 6.17], [4.97, 4.46, 1.11]], "W": [[5.62, 8.95, 2.49], [8.54, 2.93, 3.87], [1.45, 4.79, 6.55], [3.52, 0.33, 4.04], [5.49, 5.84, 4.95], [7.23, 6.98, 8.68], [1.89, 11.11, 10.41], [10.29, 0.3, 5.57]]}}, "density": {"method": "The volume that VASP's r²SCAN+rVV10 gave after the learned potential's quench.", "known_error": "It was 4% from the measured density (root mean square) in 45 oxide glasses and dense films.", "g_per_cm3": 7.84}, "thermal_conductivity": {"method": "Calculated by the harmonic theory of Allen and Feldman, in r²SCAN+rVV10 without spin, by our plane-wave PAW DFT code. That relaxed the cell's atoms again at its volume, to 0.003 eV/Å, and found its force constants by perturbation theory, at 500 eV and Γ. They were interpolated to 4×4×4 wavevectors, with the long-ranged forces of the Born charges. A mode's diffusivity sums its couplings to the others by the heat flux, and we gave that sum's delta function a Gaussian's standard deviation of 1.1 meV, which is four spacings of the lower half of the modes. The modes have Bose–Einstein statistics, and the structure is frozen at every temperature. Anharmonicity, the long free paths of sound waves, any electrons' heat and a film's interfaces are left out.", "known_error": "It usually reads low, and it failed its check on films. For about 55 bulk oxide glasses at room temperature, it gave a median 0.8 of the measured value, and 0.65 to 1.1 for eight in ten. About a quarter of those were measured as diffusivities, which we multiplied by our own heat capacities. For 19 oxide and nitride films the median was 0.8 too, but that range was 0.5 to 1.6, and it predicted the changes between one laboratory's films no better than assuming none. In–Zn and In–Ga–Zn oxides read 0.45 to 0.75, and no oxide of Hf or Zr could be checked. Other temperatures are nearly unchecked, and the cold values can be much lower still, as Si₃N₄'s was at 100 K.", "at_300_k_w_per_m_k": 0.621, "along_x_y_and_z_at_300_k_w_per_m_k": [0.655, 0.637, 0.569], "by_temperature_w_per_m_k": {"100 K": 0.328, "150 K": 0.436, "200 K": 0.516, "250 K": 0.576, "300 K": 0.621, "400 K": 0.679, "500 K": 0.713, "600 K": 0.734}}, "dielectric_response": {"method": "Perturbation theory in r²SCAN+rVV10 by our DFT code, on a shifted 2×2×2 mesh, with the ions' part from the harmonic modes at Γ. One soft mode can dominate that part in a cell.", "known_error": "These weren't themselves checked against measurements. In 356 oxide cells both constants were a median 2% above those of a method in VASP, whose static constant erred by about 25% against measured oxides. That one was 1.6 to 1.8 times too high for five of nine films with much La or Zr, and only 0.4 to 0.6 of the four highest measured constants, those of Nb₂O₅, SrTa₂O₆, LaLuO₃ and a bismuth borate.", "electronic_dielectric_constant": 3.96, "static_dielectric_constant": 15.0, "mean_born_charges_e": {"Hf": 5.09, "O": -2.26, "W": 5.23}}, "run_times": ["r²SCAN+rVV10 relaxation, perturbation theory with a field and Allen–Feldman sums in our DFT code (98 atoms): 776 s on 16 vCPUs (AMD EPYC)."]}